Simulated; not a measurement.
{"formula": "Li3AlN2", "space_group": "Ia-3", "property": "point defect", "of": {"defect": "Fe on Li's site"}, "method": {"name": "DD-RSH-CAM supercell at one k-point, with the atoms held where r²SCAN left them after a search in PBEsol, and corrected for its size", "program": "VASP 6.6.1, with our DFT code for the band gap and the permittivities, and pydefect 0.10.1 for the correction", "known_error": "Only four levels of V to Ni in semiconductors were checked, which were 0.5 eV from measured ones on average and up to 1.2."}, "notes": ["VASP then ran DD-RSH-CAM on six of the defect's structures and on the perfect cell, with the atoms held. Those are the states that were stable in r²SCAN or might become so, with any other spin that lay lowest in PBEsol but that neither of the two could hold, and the hybrid hasn't tested any other charge. The valence-band top is the perfect cell's highest level, moved by r²SCAN's step from its k-point to the true top, and the gap of 5.2 eV is DD-RSH-CAM's by our DFT code. DD-RSH-CAM's share of exact exchange falls from 100% at short range to 24% at long range, which is the inverse of the crystal's electronic permittivity, and is half way between at 0.4 Å.", "The remaining notes are on the crystal's structure and ground state.", "The gap in r²SCAN is typically 20 to 30% too narrow, by our tests."], "caution": "Some of these results are doubtful; see the notes after them.", "values": {"stable_charges": null, "transition_levels": null}, "structure": {"cell": {"a": 9.425}, "sites": [["Li", "48e", 0.1112, 0.1515, 0.3757], ["Al", "16c", 0.1154, 0.1154, 0.1154], ["N", "8a", 0, 0, 0], ["N", "24d", 0.217, 0, 0.25]], "relaxed_in": "r²SCAN", "starting_structure": "a measured one from the Crystallography Open Database"}, "ground_state": {"method": "r²SCAN", "program": "our DFT code", "energy_above_hull_meV_per_atom": 0, "magnetic_order": "none"}, "notes_on_the_results": {"notes": ["Charges from +3 to −3 were calculated, in a supercell of 96 atoms whose images lie 9.4 Å apart. There, at one mean-value k-point, away from Γ, VASP relaxed 37 defect structures with PBEsol, and then, with r²SCAN, the best at each charge that the defect held. A relaxation stops, often at its first step in the second functional, once it is predicted to gain under 4 meV more in the first or 8 meV in the second, and that gain is counted. One that runs out of steps may have up to 50 meV left. The size correction (after Kumagai and Oba) uses a static permittivity of 9.0.", "Its levels in DD-RSH-CAM aren't settled, since not every run finished soundly.", "Counting from the valence-band top, the study from r²SCAN's energies, in HSE06's gap of 4.1 eV, has (+2/+1) at 1.45 eV; (+1/0) at 2.96 eV. That puts (+2/+1) 2.70 eV and (+1/0) 1.19 eV below HSE06's conduction-band bottom.", "These further numbers aren't settled. By DD-RSH-CAM's own states, at +3, +2, 0, −1 and −2, (+2/0) lies 1.94 eV below the conduction-band bottom."]}, "run_times": {"this_property": ["Our DFT code, r²SCAN DFPT permittivity and Born charges with their ground state (48 atoms, 3×3×3 k-mesh, further k-points of its own for the field's response): 13 s on 16 vCPUs (AMD EPYC).", "Our DFT code, RPA@r²SCAN dielectric matrix at one q-point with its ground state (48 atoms, 1 k-point, 1,747 empty bands, 150 eV screening cutoff): 43 s on 16 vCPUs (Intel Xeon).", "Our DFT code, DD-RSH-CAM single point (48 atoms, 3×3×3 k-mesh): 57 s on 16 vCPUs (Intel Xeon).", "Our DFT code, DD-RSH-CAM's screened stand-in single point with band energies (48 atoms, 3×3×3 k-mesh, bands at 2 k-points): 84 s on 16 vCPUs (Intel Xeon).", "Our DFT code, r²SCAN single point (48 atoms, 3×3×3 k-mesh): 11 s on 4 vCPUs (Intel Xeon Platinum 8488C).", "Our DFT code, HSE06 single point with band energies (48 atoms, 3×3×3 k-mesh, bands at 2 k-points): 88 s on 16 vCPUs (Intel Xeon).", "Our DFT code, r²SCAN single point with band energies (48 atoms, 4×4×4 k-mesh, bands at 4 k-points): 7 s on 16 vCPUs (Intel Xeon).", "Our DFT code, r²SCAN DFPT Γ-point phonons, permittivity and Born charges with their ground state (48 atoms, 3×3×3 k-mesh, further k-points of its own for the field's response): 2.5 min on 4 vCPUs (Intel Xeon 6975P-C).", "pydefect, finite-size charge corrections, 43 runs: 1 to 2 s each on 4 vCPUs, summing to 82 s.", "Its runs, timed or not, include those on the perfect crystal, and the semilocal search for the defect's structures."]}}